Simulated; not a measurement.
{"formula": "MoNi4Pt3", "space_group": "I4/mmm", "property": "magnetic ordering temperature, exchange couplings and magnons", "method": {"name": "r²SCAN linear response, with a classical Monte Carlo", "program": "The DFT code and UppASD 6.0.2"}, "notes": ["The spins are turned slightly, with all the electrons free to relax, and the energy is mapped on E = −Σ J e·e over pairs of unit vectors, so a positive J favours parallel spins.", "The model leaves out anisotropy, which can hold a collinear order against a small gain.", "The Curie–Weiss temperature is much rougher than an ordering temperature, and can have the wrong sign where couplings compete.", "A coupling's neighbours are the number of such pairs that an atom of its first site has, on average.", "The values leave out spin–orbit coupling."], "caution": "Some of these results are doubtful; see the notes after them.", "values": {"neel_temperature_K": null, "mean_field_temperature_K": null, "curie_weiss_temperature_K": 56, "model_keeps_the_order": false, "magnon_bandwidth_meV": null, "mean_spins_with_what_they_induce_μB": {"Ni": 0.54}, "chief_couplings": [{"pair": "Ni–Ni", "distance_Å": 2.7, "neighbours": 4, "spins": "opposed", "J_meV": -0.02}, {"pair": "Ni–Ni", "distance_Å": 3.46, "neighbours": 1, "spins": "parallel", "J_meV": -0.97}, {"pair": "Ni–Ni", "distance_Å": 3.64, "neighbours": 1, "spins": "opposed", "J_meV": -0.1}, {"pair": "Ni–Ni", "distance_Å": 3.81, "neighbours": 4, "spins": "parallel", "J_meV": 1.06}, {"pair": "Ni–Ni", "distance_Å": 4.38, "neighbours": 4, "spins": "opposed", "J_meV": -0.58}, {"pair": "Ni–Ni", "distance_Å": 4.53, "neighbours": 4, "spins": "parallel", "J_meV": 1.72}, {"pair": "Ni–Ni", "distance_Å": 5.15, "neighbours": 2, "spins": "parallel", "J_meV": -1.19}, {"pair": "Ni–Ni", "distance_Å": 5.15, "neighbours": 2, "spins": "parallel", "J_meV": 0.43}, {"pair": "Ni–Ni", "distance_Å": 5.39, "neighbours": 4, "spins": "parallel", "J_meV": 0.68}, {"pair": "Ni–Ni", "distance_Å": 7.05, "neighbours": 4, "spins": "parallel", "J_meV": 1.03}, {"pair": "Ni–Ni", "distance_Å": 7.05, "neighbours": 4, "spins": "parallel", "J_meV": -0.21}, {"pair": "Ni–Ni", "distance_Å": 10.42, "neighbours": 4, "spins": "opposed", "J_meV": 0.36}, {"pair": "Ni–Ni", "distance_Å": 10.42, "neighbours": 4, "spins": "opposed", "J_meV": -0.01}]}, "structure": {"cell": {"a": 3.815, "c": 14.198}, "sites": [["Mo", "2a", 0, 0, 0], ["Ni", "8g", 0, 0.5, 0.1217], ["Pt", "2b", 0, 0, 0.5], ["Pt", "4e", 0, 0, 0.2524]], "relaxed_in": "r²SCAN", "starting_structure": "a calculated one from the Alexandria database"}, "ground_state": {"method": "r²SCAN", "program": "dft", "energy_above_hull_meV_per_atom": 84, "magnetic_order": "antiferromagnetic", "kind_of_order_is_decided_in_this_method": false}, "notes_on_the_results": {"notes": ["In this calculation it is a metal.", "All of one atom's couplings add up to: Ni +15.5 meV. In such a sum each counts as positive where it favours this order. The model fades them out between 12 and 24 Å, and each sum is of the faded ones, though the chief couplings are given whole. In the model, parallel spins lie 0.55 meV per spin above this order, with the structure held.", "Cooled in UppASD, the model ends in another collinear order, 3.0 meV per spin below this order. That gain is 28.0% of the cooled state's energy. In that state the Ni–Ni pairs at 4.38 Å that are opposed in this order have a mean cosine of +1.00, and the Ni–Ni pairs at 5.15 Å that are parallel in this order have a mean cosine of −1.00.", "In a classical Monte Carlo (UppASD) the cooled state orders at 70 K, against 83 K in mean field. Since that state isn't the collinear order that was calculated, neither of its temperatures is given as a value. Couplings from small turns may not hold so far from the calculated order, so they suggest only that turning some spins would lower it. Moments this small change their size as they turn, which the model leaves out, so the temperatures may be wrong by a factor of two or more.", "The response is on a k-mesh of 1,125 points, with a smearing of 0.1 eV.", "A metal's distant couplings converge slowly. In our test on 142 metals of up to 16 atoms, by the force theorem, a k-mesh 1.5 times as fine, with the couplings faded out by 36 Å, changed the mean-field temperature by a median 1%. It changed those stiffnesses and magnon speeds that we would give as values by a median 3%, and one in ten by over 14%, and it reversed the order's stability against small turns in 9 of the metals.", "The remaining notes are on the crystal's structure and ground state.", "The magnetic order is undecided, since the lowest states are too close to rank with confidence. DFT often gives a metal weak moments that the real one lacks, so this one's may not be real."]}, "run_times": {"this_property": ["r²SCAN single point (8 atoms, 147 k-points, spin-polarised, light settings): 10 s on 4 vCPUs (Intel Xeon).", "r²SCAN single point with exchange couplings (8 atoms, 1,125 k-points, spin-polarised): 11 min on 16 vCPUs (Intel Xeon).", "UppASD, classical Heisenberg Monte Carlo temperature scan with the model's ground state (4 spins and 4,400 couplings per cell, supercells of some thousands of spins): 6.5 min on 4 vCPUs (Intel Xeon).", "Together these used 3.4 vCPU-hours."]}}